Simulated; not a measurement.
{"what": "Modifying a surface, as before an etch: OH replaced by F, on hydroxylated MgO(111), with 13.1 bridging OH per nm²", "coverage": "6 exchanges in the cell, which is 6.6 per nm², or 1/2 for each (1×1) cell of the unreconstructed face", "series": "The coverage changes, through 1, 3, 6, 9 and 12 in the cell.", "method": "Plane-wave PAW DFT in our DFT code, with a smooth cutoff centred on 570 eV, a Γ-centred 2×2 mesh, a dipole correction, and Gaussian smearing of 0.02 eV, extrapolated to zero. Slabs and gases were relaxed in r²SCAN+rVV10. RPBE, rev-vdW-DF2 and HSE06 are single points on the r²SCAN+rVV10 structures and lattice, and of those only rev-vdW-DF2 has dispersion. The cell keeps the untreated lattice, so a modified layer can be strained. Energies have no zero-point, thermal or spin–orbit terms, and none is a barrier. Each slab's energy had a search for lower electronic states, spin-polarised ones included (a lighter one in HSE06). Each gas is the lowest of a few shapes, in each functional's own lowest spin, which needn't be the measured ground state.", "starting_surface": "Mg₃₆H₂₄O₄₈, over 91.5 Å². The slab was cut from the bulk crystal, with 3 layers of Mg, of which the lowest is held. Both its outer planes are of OH.", "search": "Basin hopping with short anneals, on the learned potentials PET-MAD-XS and PET-MAD-S (1.6), which have no spin, tried 15,072 structures, with the added atoms on the surface, in its bonds and beneath it. The lowest structures at a lower coverage (repeated at other sites) and with other added elements were also tried here, first on a learned potential. The surface's own atoms could move, but none was added or lost beyond the exchange, which fixes only the net composition. A structure didn't count if a molecule had come off (but for a hydride that hydrogen bonds hold), if two like added atoms had bonded, if one lay among the held atoms, or if it stood over 6 Å above the starting top. DFT calculated 9 of them and relaxed 9, with PET-MAD-S choosing the optimiser's steps. The lowest in this cell needn't be the real surface's form, nor one that it can reach.", "known_errors": "This surface's values haven't been checked against measurements. On elemental metals, r²SCAN+rVV10 overbound 14 measured adatoms by a mean 12% of their bonds (0.41 eV), and RPBE erred by 5%. Against nine measured enthalpies of reactions among main-group gases, the bare electronic energies were off by a mean 2% (0.16 eV) in r²SCAN+rVV10, 8% in RPBE, 5% in rev-vdW-DF2 and 2% in HSE06. Against four of tungsten's fluorides, which also lack spin–orbit coupling, r²SCAN+rVV10 overbound by a mean 7% (0.9 eV). Removal energies haven't been checked against measurements, and aren't etch rates. They can jump by several eV between coverages, with how well the hole heals. Of about 1,600 whose remaining atoms another calculation also reached, a fifth were over 10% lower with the rest in its lowest known form. RPBE's removal energies can be far below the others'. In one test each on Si, TiN and HfO₂, relaxing the slabs in RPBE at its own volume raised them by 1, 5 and 19% (up to 0.65 eV), which closed under a fifth of that difference. A second search, twice as hard and from another seed, ended over 0.05 eV a cell above or below the first in 3 of 78 plain overlayers, and in 33 of 76 rebuilt layers. Those 33 differed by a median 3% of the mean reaction energy (0.04 eV), and four by over 10%. On the same structures and one k-point, VASP differed from our DFT code by a mean 0.7% in both 173 reaction energies (0.01 eV) and 100 removal energies (0.03 eV).", "lowest_structure_in_r²SCAN+rVV10": "The added atoms lie on the surface, and break none of its back bonds.", "reaction_energies_eV (negative is downhill)": [{"reaction": "OH(surface) + HF(g) → F(surface) + H₂O(g)", "mean_from_the_starting_surface": {"r²SCAN+rVV10": -0.84, "RPBE": -0.94, "rev-vdW-DF2": -0.82, "HSE06": -0.86}, "methods_on_its_sign": "they agree", "mean_from_3_to_6_in_the_cell": {"r²SCAN+rVV10": -0.77, "RPBE": -0.86, "rev-vdW-DF2": -0.75, "HSE06": -0.79}}, {"reaction": "OH(surface) + 1/2 F₂(g) → F(surface) + 1/2 O₂(g) + 1/2 H₂(g)", "mean_from_the_starting_surface": {"r²SCAN+rVV10": -1.16, "RPBE": -1.27, "rev-vdW-DF2": -1.1, "HSE06": -1.16}, "methods_on_its_sign": "they agree"}], "taking_off_an_atom": {"about": "The energy to take one atom of the surface into the gas, alone or with ligands from within 5 Å. PET-MAD-S ranked up to 12 unlike atoms that have enough within that reach, mostly with only their own and the nearest others, and DFT relaxed what the easiest of those left behind. That had no further search, so each value is an upper bound on its reaction's energy in this cell. A lone atom was taken from a modified site. Bonds and moves are net changes, since a like atom can drop into the hole. Only these products were tried.", "from_this_surface": [{"leaves_as": "MgF₂(g)", "its_unpaired_electrons_in_r²SCAN+rVV10": 0, "energy_eV": {"r²SCAN+rVV10": 7.28, "RPBE": 5.12, "rev-vdW-DF2": 6.4, "HSE06": 6.39}, "methods_on_the_sign": "they agree", "bonds_cut": {"Mg–O": 4, "Mg–F": 4}, "its_ligands": "It had 2 of its 2 ligands already.", "atoms_tried": 3, "largest_move_of_the_rest_Å": 0.35}]}, "the_modified_layer": {"about": "All in r²SCAN+rVV10, as means over each group. For the surface's own atoms, two numbers are the values before and after the modification. Bonds are judged by distance. A back bond joins two of the starting surface's atoms, other than H and terminal groups, and counts as broken once it's 25% longer or another atom has gone into it. ICOHP (more negative for a stronger covalent bond, and not a bond energy) and the bond order ICOBI come from our DFT code's own, still provisional projection, and compare only between bonds of the same elements. Bader's charges are left out where their basins are in doubt. Löwdin's depend on the projection, and show only trends. An H on an anion can lie near enough to Mg to count as bonded to it, here and in the removals, which is only a contact.", "added_atoms": [{"atoms": "6 F, bonded to 3 Mg", "height_over_those_Å": 1.0, "Bader_charge_e": -0.92, "Löwdin_charge_e": -0.78, "F–Mg": {"length_Å": 1.981, "ICOHP_eV": -1.29, "ICOBI": 0.1}}], "lowest_and_highest_added_atom_over_the_starting_top_Å": [-1.04, -1.01], "mean_distance_to_the_nearest_like_added_atom_Å": {"F": 3.33}, "the_surface's_atoms": [{"atoms": "6 Mg, bonded to 1 F of the added atoms", "rise_Å": 0.01, "Bader_charge_e": [1.75, 1.75], "change_of_Löwdin_charge_e": 0.01, "back_bonds_an_atom": {"before": 6.0, "kept": 5.0, "lost_in_the_exchange": 1.0}, "kept_back_bonds": {"to": "O", "length_Å": [2.067, 2.069], "ICOHP_eV": [-1.42, -1.41], "ICOBI": [0.136, 0.138]}}, {"atoms": "6 Mg, bonded to 2 F of the added atoms", "rise_Å": -0.02, "Bader_charge_e": [1.75, 1.76], "change_of_Löwdin_charge_e": 0.02, "back_bonds_an_atom": {"before": 6.0, "kept": 4.0, "lost_in_the_exchange": 2.0}, "kept_back_bonds": {"to": "O", "length_Å": [2.08, 2.071], "ICOHP_eV": [-1.39, -1.39], "ICOBI": [0.135, 0.139]}}], "broken_back_bonds_in_the_cell": 0}, "levels_eV": {"about": "The edges are the highest filled and lowest empty levels on the mesh, from the vacuum over the top face. The whole slab's are often states of its untreated back, so the upper half's take only levels with a third or more of their weight above about the starting slab's middle, and can jump by 1 eV or more as a level crosses that share. They are a thin slab's, which may be surface states, and aren't the bulk's ionisation energy or electron affinity.", "edges": {"r²SCAN+rVV10": {"before": {"whole_slab": [-3.83, -0.58], "upper_half": [-3.83, -0.58]}, "after": {"whole_slab": [-5.7, -2.4], "upper_half": [-5.7, -0.56]}}, "HSE06": {"before": {"whole_slab": [-4.51, -0.66], "upper_half": [-4.51, -0.66]}, "after": {"whole_slab": [-6.46, -2.56], "upper_half": [-6.46, -0.68]}}}, "rise_of_the_vacuum_level_over_the_held_atoms'_potential": {"r²SCAN+rVV10": 1.84, "RPBE": 1.75, "rev-vdW-DF2": 1.77, "HSE06": 1.93}}, "other_structures": {"others_that_r²SCAN+rVV10_relaxed_to_within_0.01_to_0.2_eV_a_cell": 7, "some_with_other_sites_or_bonds (which needn't be the next lowest)": [{"r²SCAN+rVV10_energy_above_this_one_eV_a_cell": 2.15, "added_atoms": "5 F bonded to 3 Mg; 1 F bonded to 6 Mg, with at least one of those over 0.6 Å above it. Broken bonds of the surface's own: 0."}]}, "structure": {"about": "Relaxed in r²SCAN+rVV10, in Cartesian Å, and without its 60 deepest atoms.", "cell": [[10.276, 0.0, 0.0], [-5.138, 8.899, 0.0], [0.0, 0.0, 28.0]], "added": ["F 3.42 8.90 9.89", "F 0.86 4.45 9.87", "F 5.99 4.45 9.87", "F -1.71 8.90 9.87", "F -1.71 5.93 9.86", "F 3.42 2.96 9.86"], "others": ["H -4.21 7.37 10.88", "H 0.93 1.52 10.88", "H 3.43 5.85 10.88", "H 0.78 7.37 10.88", "H -1.71 3.05 10.88", "H 5.92 1.52 10.88", "O -4.26 7.40 9.93", "O 0.88 1.50 9.93", "O 0.83 7.40 9.93", "O 3.43 5.90 9.93", "O -1.71 2.99 9.93", "O 5.97 1.49 9.93", "Mg 1.70 8.90 8.90", "Mg -0.85 1.49 8.90", "Mg 4.28 7.41 8.90", "Mg -3.43 8.90 8.88", "Mg 1.71 5.93 8.88", "Mg 6.85 2.96 8.88", "Mg 4.29 4.44 8.86", "Mg 6.85 5.92 8.86", "Mg -0.85 4.45 8.86", "Mg 1.71 2.97 8.86", "Mg -0.86 7.42 8.86", "Mg 4.27 1.48 8.86", "O 5.14 8.90 7.67", "O 7.71 1.48 7.67", "O 2.57 7.41 7.67", "O -2.57 7.41 7.66", "O 2.57 1.48 7.66", "O 2.57 4.45 7.66", "O 7.71 4.45 7.66", "O 0.00 2.96 7.66", "O 0.00 5.93 7.66", "O 5.14 2.96 7.66", "O 5.14 5.93 7.66", "O 0.00 8.90 7.66"]}, "beyond_DFT": {"method": "The RPA is exact exchange and the random-phase approximation's correlation on PBEsol's orbitals, in our DFT code, as single points without spin on the r²SCAN+rVV10 structures, and rSE adds renormalised single excitations. The slabs have one shifted k-point, or 2×2 where that needed a large correction, and 10 Å or more of vacuum, and the response a cutoff of 200 eV, with our DFT code's own corrections for the mesh and that cutoff. A 2×2 mesh moved three such energies by at most 2%, and six with large corrections by 1 to 22% (about 0.02 eV at most). 400 eV moved three on Si(100) by about 1%. These values haven't been checked against measurements.", "k_mesh": "1×1", "reaction": "OH(surface) + HF(g) → F(surface) + H₂O(g)", "mean_from_the_starting_surface_eV": {"RPA": -0.84, "RPA+rSE": -0.84}}, "run_times": ["r²SCAN+rVV10 relaxation of the starting surface in our DFT code, with other functionals' single points (108 atoms): 1,101 s on 16 vCPUs (Intel Xeon).", "r²SCAN+rVV10 relaxations of a gas in our DFT code, with other functionals' single points, 6 runs (2 to 3 atoms): 29 to 1,851 s each on 8 vCPUs (AMD EPYC, Intel Xeon).", "relaxations with the treatment undone, on the learned potential PET-MAD-S (1.6): 150 s on 16 vCPUs (Intel Xeon).", "HSE06 single points in our DFT code, from r²SCAN+rVV10's states (108 atoms): 706 s on 32 vCPUs (AMD EPYC 9755).", "basin hopping on the learned potentials PET-MAD-XS and PET-MAD-S (1.6), 2 runs (102 atoms): 886 to 1,584 s each on 16 vCPUs (AMD EPYC, Intel Xeon).", "r²SCAN+rVV10 relaxations of a coverage's candidates in our DFT code, with other functionals' single points (102 atoms): 2,049 s on 16 vCPUs (Intel Xeon).", "relaxations with a learned potential, and not DFT, 2 runs (102 atoms): 1 to 2 s each on one shared H100.", "r²SCAN+rVV10 relaxations of the surfaces that products leave behind, in our DFT code, with other functionals' single points (99 atoms): 723 s on 16 vCPUs (Intel Xeon).", "HSE06 single points in our DFT code, from r²SCAN+rVV10's states (102 atoms): 41 s on one H100.", "the RPA on PBEsol's orbitals, in our DFT code, 3 runs (3 to 108 atoms): 14 to 41 s each on one H100.", "the RPA on PBEsol's orbitals, in our DFT code (2 atoms): 10 s on one H200."]}